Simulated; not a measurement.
{"formula": "Cs2URu3O12", "space_group": "R-3m", "property": "magnetic ground state among collinear orders", "method": {"name": "r²SCAN", "program": "dft", "known_error": "On oxides and halides that come out as metals without a U in our tests, it told rightly whether a magnet has a net moment or is an antiferromagnet in 25 of 44, and gave moments to 32 of 38 that have no magnetic order. Its competing phases and elements may have used any of our builds. Put on one zero, their energies agreed within 0.13 meV per atom in nine of ten, but about one magnetic run in fifty ended in another state."}, "notes": ["The moments are spins alone, and a site's is that within a sphere whose radius is about 0.4 of its atom's shortest bond. That holds only a third to three quarters of a 4d or 5d ion's spin.", "A label such as O1 counts that element's sites, in the structure's order.", "The values with spin–orbit coupling rest on a further run, with no atom moved and the spins started along c. All the others leave it out.", "Without a U, r²SCAN can turn an insulating oxide or halide with moments into a metal.", "The magnetic orders were compared without spin–orbit coupling, which is strong on Ru, and can change which is lowest.", "r²SCAN can give a metal moments that are too large, or that the real one lacks, and can choose the wrong order."], "caution": "Some of these results are doubtful; see the notes after them.", "structure": {"cell": {"a": 7.187, "c": 18.718}, "sites": [["Cs", "6c", 0, 0, 0.3838], ["U", "3a", 0, 0, 0], ["Ru", "9d", 0.5, 0, 0.5], ["O", "18h", 0.1262, 0.8738, 0.1806], ["O", "18h", 0.1351, 0.8649, 0.9355]], "relaxed_in": "r²SCAN", "starting_structure": "a calculated one from the Alexandria database"}, "values": {"magnetic_order": "antiferromagnetic", "kind_of_order_is_decided_in_this_method": true, "net_moment_μB_per_formula_unit": 0.0, "site_moments_μB": {"Ru": [1.14, -1.14, 1.07, -1.07], "O1": [0.04, -0.04], "O2": [0.09, -0.09, 0.04, -0.04]}, "with_spin_orbit": {"sizes_of_spin_moments_μB": {"Ru": 1.09}}, "without_it_on_the_same_k_points": {"sizes_of_spin_moments_μB": {"Ru": 1.1}}, "list_of_orders": [{"order": "spins opposed in 2/3 of the Ru–Ru pairs at 3.57 Å, 2/3 at 6.19 Å and 2/3 at 6.57 Å", "energy_meV_per_magnetic_atom": -113}, {"order": "the ground state's order (spins opposed in 2/3 of the Ru–Ru pairs at 3.57 Å, 2/3 at 6.19 Å and 1/3 at 6.57 Å)", "energy_meV_per_magnetic_atom": -110}, {"order": "spins opposed in 2/3 of the Ru–Ru pairs at 3.57 Å, 1/3 at 6.19 Å and 1/3 at 6.57 Å", "energy_meV_per_magnetic_atom": -100}, {"order": "spins opposed in 1/3 of the Ru–Ru pairs at 3.57 Å, 2/3 at 6.19 Å and 1/3 at 6.57 Å", "energy_meV_per_magnetic_atom": -45}, {"order": "no moments", "energy_meV_per_magnetic_atom": 0}]}, "ground_state": {"method": "r²SCAN", "program": "dft", "energy_above_hull_meV_per_atom": 0}, "notes_on_the_results": {"notes": ["By their coarse meshes of k-points, the list's energies can be several meV off.", "Spins are opposed in 2/3 of the Ru–Ru pairs at 3.59 Å. The pairs that O bridges at over 140° are Ru–O–Ru at 3.59 Å (143°), 2/3 opposed.", "This is the lowest state found from eight collinear starts. The list's distances and energies, per Ru, are from rougher runs with fewer k-points, on the structure relaxed from parallel spins. With the two compared states relaxed and with the full k-points, this state lies 140 meV per Ru below the state without moments. The order that is lowest in the list ends 6.6 meV per Ru above this one. The list leaves out further states, from −4.8 up.", "By our own fit to the orders' energies, the Ru–Ru pairs at 3.57 Å favour opposed spins, yet this order has 1/3 of them parallel. So a non-collinear order, which this search leaves out, may be lower on the undistorted crystal, although this order's distortion can make up for that.", "In its magnetic order, a distortion strains the crystal by up to 0.3% and shifts atoms by up to 0.05 Å, which is averaged out in the structure that is given. Before that averaging, 2/3 of Ru has 6 O (2 at 1.88, 2 at 1.91 and 2 at 1.94 Å) and 1/3 has 6 O (4 at 1.89 and 2 at 1.97 Å)."]}}